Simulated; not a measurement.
{"formula": "Ti3Ni4Bi4", "space_group": "I-42m", "property": "band gap", "method": {"name": "HSE06, without phonons or spin–orbit coupling, but for the values that name the coupling", "program": "dft", "known_error": "In our tests on eight compounds of Cr, Fe, Co or Ni without moments, HSE06's gap was always wider than the measured one, by 0.5 to 2.3 eV, about as much as it lay above plain r²SCAN's."}, "notes": ["The change that spin–orbit coupling makes to the gap is from HSE06 made self-consistent with it.", "Coordinates of k are in the reciprocal axes of the conventional cell."], "values": {"band_gap_eV": 0.66, "gap_type": "indirect", "valence_top_at": "zone-boundary point k = (0.5, 0.5, 0)", "conduction_bottom_at": "zone-boundary point k = (0, 0, 1)", "least_direct_gap_eV": 1.15, "least_direct_gap_at": "Γ", "band_gap_with_spin_orbit_eV": 0.57, "least_direct_gap_with_spin_orbit_eV": 1.12}, "structure": {"cell": {"a": 6.024, "c": 11.875}, "sites": [["Ti", "2a", 0, 0, 0], ["Ti", "4d", 0, 0.5, 0.25], ["Ni", "8i", 0.2308, 0.2308, 0.1303], ["Bi", "4c", 0, 0.5, 0], ["Bi", "4e", 0, 0, 0.2702]], "relaxed_in": "r²SCAN", "starting_structure": "a calculated one from the Open Quantum Materials Database"}, "ground_state": {"method": "r²SCAN", "program": "dft", "energy_above_hull_meV_per_atom": 0, "band_gap_eV": 0.59, "band_gap_with_spin_orbit_eV": 0.51, "magnetic_order": "none"}, "run_times": {"this_property": ["HSE06 single point with band energies (11 atoms, 75 k-points, bands at 6 k-points): 73 s on 16 vCPUs (AMD EPYC).", "HSE06 single point (11 atoms, 16 k-points): 13 s on 16 vCPUs (AMD EPYC).", "HSE06+SOC single point (11 atoms, 16 k-points): 92 s on 16 vCPUs (AMD EPYC).", "Together these used 47 vCPU-minutes."]}}